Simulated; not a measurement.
{"step": "Rh(acac)3* → Rh(acac)2* + acac*", "covered_by": "acac*, 2 in the cell, or 1.3 a nm²", "abbreviations": {"acac": "acetylacetonate, C5H7O2"}, "face": "Rh(111)", "about": "Part of a network of reactions for the thermal atomic layer deposition of Rh on itself. The slab was cut from the crystal at rev-vdW-DF2's lattice (a = 3.811 Å), and is 6.6 Å thick, with its lowest 50% of atoms held. In rev-vdW-DF2's tests of this slab with Cl, CO and an adatom, a finer k-mesh than the energies' moved an energy of adsorption by up to 0.01 eV (0.6%), a wider cell (where the site was the same) by 0.04 eV (2.1%), and more held layers by 0.06 eV (3.0%), where the percentages are of those energies' mean size. The clean slab has no moment in rev-vdW-DF2, but r²SCAN+rVV10 has a magnetic state that is 3 meV an atom lower, which isn't used.", "method": "Plane-wave PAW DFT in our DFT code. rev-vdW-DF2 made the structures and vibrations, from starts that learned potentials proposed, and r²SCAN+rVV10, optB88-vdW and RPBE are single points on those structures. optB88-vdW is close kin to rev-vdW-DF2, so their agreement shows little. RPBE has no dispersion, so it binds large fragments too weakly, to the slab and to each other. A star marks what is adsorbed. Energies are electronic, with no zero-point energy unless they say so. PET-MAD ran with D3 dispersion. The slab is Rh100, with its lowest 50 atoms held, in a cell of 1.57 nm² by 27.5 Å, with a dipole correction. Its k-mesh is 2×2 shifted for structures and 3×3 for energies, which are extrapolated from a Gaussian smearing of 0.2 eV. Each energy had a search for lower electronic states. rev-vdW-DF2's also tested for a magnet, and the other methods have spin only where it found one. In a bond or a structure the slab's atoms are marked (s) and the layer's (l), and z is from the slab's highest atom under the layer alone. Atoms count as bonded within 1.22 times the sum of their covalent radii plus 0.1 Å, and hollows of different stacking aren't told apart. Wavenumbers are with the slab held still, so by the reduced mass the stretch of a bond to one of its atoms is too low, by up to about half where that atom is much the lighter. The layer is held still too, so the stretch of a heavy atom's bond to one of its light atoms can be several times too low. The layer's copies are spectators, and whatever the equation names is added to them. Every structure has that same count, which stay whole on the slab but are arranged anew, and its energy is taken against the layer alone, as its own search arranged it, which needn't be the lowest way. What is added can squeeze the spectators into the rest of a small cell, which can cost more than on a wide face at this coverage. Only a metal atom that is added, bare or in a complex, may bond to spectators, and not if one of its ligands is their like. Any other bond to one counts as another species, and so as another step. Whether such a layer would form, or last at a process's temperature, isn't tested here. Each reactant and product is at its lowest found, in a cell of its own with the whole layer. But Rh(acac)3* was sought by landing the free molecule, so a lower form may lie behind a barrier. A path may pass through such a form, and the values still count from the given one.", "the_layer_alone_in_rev-vdW-DF2": {"copies_by_their_bonds": {"C to 1 Rh (×3); O to 1 Rh; O to 2 Rh": 2}}, "search": "The learned potential PET-MAD began 64 scans, tried tops in 96 further arrangements of the spectators, and refined the lowest. DFT tried 2 of its lowest paths, and a lower one may exist. Moves between sites, of the spectators too, are taken to be faster than the step.", "known_errors": ["Against 15 barriers of small molecules on Ru, Rh, Ir and NiAl, derived from measurements (three are those of functionals that match molecular beams, one of them RPBE), the mean absolute error was 0.41 eV (46% of the mean size) in rev-vdW-DF2, 0.50 (55%) in r²SCAN+rVV10, 0.35 (39%) in optB88-vdW and 0.16 (18%) in RPBE. On average rev-vdW-DF2 put the 7 from the gas 0.56 eV (77%) too low, the 5 splittings on the surface 0.29 eV (31%) too low and the 3 recombinations 0.28 eV (22%) too high. In rev-vdW-DF2, 29 differences between them of over 0.2 eV (0.87 on average) were 58% off, and 86% had the right sign. So rev-vdW-DF2 missed our pass mark (0.2 eV and 25%, with differences under 50% off and 85% right in sign). RPBE met it. Trends between faces are barely tested. No measured case had a halogen, a precursor or a large ligand, or was on Mo or a silicide.", "In all 26 whole reactions that were checked against tabulated enthalpies (of metal halides, carbonyls and RuO₄), all four methods put the way from the gaseous precursor to the film too far uphill, by a mean 1.6 to 1.9 eV a molecule (47% to 57% of the mean size). Their spread doesn't show this error, and how it's shared among the steps is unknown.", "That check is of clean faces. Among spectators only two values were checked, water's binding among O on Ru and CO's barrier to burning among O on Rh (with 0.44 of a layer, against the measured 0.5), and the mean absolute error was 0.18 eV (20% of the mean size) in rev-vdW-DF2, 0.33 (37%) in r²SCAN+rVV10, 0.18 (21%) in optB88-vdW and 0.27 (30%) in RPBE. These are too few for a pass.", "A lower arrangement may exist. A fragment that is no step's reactant has seldom had such a start.", "Of 161 random states and tops on covered faces, a search twice as long from another seed found one lower by over 0.1 eV for 29 (18%), by 1.12 eV at most, and only a higher one for 25. It found one for 1 of the 2 that had none.", "In 14 random cases with no spin in the narrower cells, VASP's r²SCAN+rVV10 gave the saddles' heights over their two ends within 0.008 eV of this program's on average (1.0% of their mean size), and 0.04 eV at worst."], "outcome": "The top is a saddle that was converged on DFT's forces, with a negative curvature along its mode. DFT relaxations from its two sides gave the structures before and after it. Those could stop at 0.05 eV/Å, so either may be a shelf and no true minimum. It's the highest point of a path of several stages, not all of which DFT followed. The Rh–O distance is already 2.40 Å in the minimum before this saddle, which is past what counts as a bond. DFT also followed that first stretch, and its top lies 0.54 eV lower in rev-vdW-DF2, though that is no converged saddle.", "top_above_the_reactants_eV": {"covered": {"rev-vdW-DF2": 1.89, "r²SCAN+rVV10": 2.13, "optB88-vdW": 1.86, "RPBE": 1.45, "range": "0.68 eV, 37% of their mean size (0.27 eV without RPBE)"}}, "top_above_the_free_molecule_eV": {"covered": {"rev-vdW-DF2": 0.07, "r²SCAN+rVV10": -0.44, "optB88-vdW": -0.2, "RPBE": 4.16, "range": "4.60 eV, 378% of their mean size (0.51 eV without RPBE)", "signs": "differ"}}, "rates": {"about": "By transition-state theory, at kT/h over the highest in free energy of the top and the two sides, with no tunnelling, diffusion or count of equivalent paths. Where two fragments meet, a constant is per site, and is to be multiplied by both coverages. The adsorbate's atoms vibrate harmonically on a rigid slab, with imaginary modes and those under 50 cm⁻¹ raised to that, which understates the entropy of what is loosely bound. They leave out the layer's own vibrations and the entropy of its arrangements. The products apart have no energy here, so no rise to them is counted.", "°C": [200, 300, 400], "forward": {"rev-vdW-DF2_zero_point_change_to_the_top_eV": -0.05, "rev-vdW-DF2_prefactor_over_the_top_at_300_°C_per_s": "9.3e+13", "log10_rate_constant_per_s": {"rev-vdW-DF2": [-5.7, -2.2, 0.3], "r²SCAN+rVV10": [-8.3, -4.3, -1.5], "optB88-vdW": [-5.4, -1.9, 0.5], "RPBE": [-1.0, 1.7, 3.6], "range": [7.3, 6.0, 5.1], "range_without_RPBE": [2.9, 2.4, 2.0]}}, "from_the_gas": {"about": "Of an ideal gas that is trapped at every collision, and then either leaves or takes this step, on 15 sites a nm². It assumes a free way to where the path begins, which may be a ready hole in the layer, so the real chance may be orders of magnitude lower.", "collisions_per_site_and_s_at_10_Pa": [4000.0, 3700.0, 3400.0], "log10_chance_per_collision_if_the_way_in_is_free": {"rev-vdW-DF2": [-9.2, -9.2, -9.2], "r²SCAN+rVV10": [-3.8, -4.7, -5.3], "optB88-vdW": [-6.4, -6.9, -7.2], "RPBE": [-52.8, -45.2, -39.8], "range": [49.0, 40.5, 34.5], "range_without_RPBE": [5.4, 4.5, 3.9]}}}, "in_rev-vdW-DF2": {"apart": {"Rh(acac)3*": "C to 1 Rh (×5); O to 1 Rh (×3)"}, "along_the_path": {"before": {"eV_against_the_top_on_the_structures_mesh": -0.54, "parting_Rh1–O35_Å": 2.4, "bonded": "C to 1 Rh (×4); O to 1 Rh (×3)"}, "top": {"eV_against_the_top_on_the_structures_mesh": 0.0, "parting_Rh1–O35_Å": 3.12, "bonded": "C to 1 Rh (×3); O to 1 Rh (×3); C to 2 Rh"}, "after": {"eV_against_the_top_on_the_structures_mesh": -1.16, "parting_Rh1–O35_Å": 3.42, "bonded": "C to 1 Rh (×3); O to 1 Rh (×3); C to 2 Rh"}}, "at_the_top": {"bonds_to_the_slab_Å": {"C8–Rh(s)": [2.12], "C10–Rh(s)": [2.15], "O15–Rh(s)": [2.1], "C34–Rh(s)": [2.06], "O35–Rh(s)": [2.06], "C36–Rh(s)": [2.06, 2.43], "O43–Rh(s)": [2.11]}, "own_bonds_Å": {"C2–C6": 1.5, "Rh1–O7": 2.0, "C6–O7": 1.26, "C6–C8": 1.46, "C8–C10": 1.5, "C10–C11": 1.52, "Rh1–O15": 2.06, "C10–O15": 1.41, "C16–C20": 1.51, "Rh1–O21": 1.99, "C20–O21": 1.28, "C20–C22": 1.4, "C22–C24": 1.41, "C24–C25": 1.51, "Rh1–O29": 1.99, "C24–O29": 1.28, "C30–C34": 1.51, "C34–O35": 1.28, "C34–C36": 1.87, "C36–C38": 1.43, "C38–C39": 1.5, "C38–O43": 1.28}, "bader_charge_e": -0.93, "bader_charges_e": {"Rh1": 1.01, "C2": 0.01, "C6": 0.8, "O7": -1.05, "C8": -0.11, "C10": 0.43, "C11": 0.02, "O15": -0.96, "C16": 0.02, "C20": 0.73, "O21": -1.07, "C22": -0.07, "C24": 0.74, "C25": 0.02, "O29": -1.05, "C30": 0.01, "C34": 0.66, "O35": -1.03, "C36": -0.23, "C38": 0.77, "C39": 0.0, "O43": -1.05}, "work_function_eV": {"the_layer_alone": 4.63, "with_it": 3.85}, "moment_of_the_cell_μB": 0.61, "wavenumbers_cm-1": "376i 35 52 65 72 77 82 87 99 101 113 131 141 147 159 168 177 186 192 199 205 206 216 219 222 239 244 248 261 272 279 291 297 301 326 347 359 376 422 425 449 449 464 527 534 543 556 559 584 605 618 644 657 660 667 760 807 826 891 899 925 926 929 941 944 960 972 984 992 993 998 999 1006 1011 1013 1054 1062 1122 1147 1164 1180 1257 1278 1312 1318 1322 1331 1334 1341 1341 1348 1389 1389 1397 1402 1405 1407 1418 1420 1422 1423 1425 1432 1442 1449 1499 1505 1518 2844 2868 2906 2913 2941 2944 2950 2959 2978 2990 2995 2995 3002 3009 3010 3045 3045 3062 3079 3081 3098", "to_the_nearest_spectators_Å": ["H12–H(l) 2.06", "H31–O(l) 2.09"]}}, "notes": ["The clean face's top is no saddle.", "Past the top further bonds part, to give Rh(acac)2* + CH3C(CH)O* + CH3CO*, so the path doesn't end at the equation's products.", "In RPBE the reactant lies above the free molecule at this structure, so barriers and rates from that state mean little there."], "doubts": ["The barrier to getting through the layer from the gas has no estimate here, and may be what limits this step.", "Some of these results are doubtful; see the notes after them."], "notes_on_the_results": {"doubts": ["The top has a moment, but r²SCAN+rVV10 would make the whole slab a magnet. So that method ran without spin, and its energy includes rev-vdW-DF2's change with spin, of -0.03 eV.", "The clean face's top has a moment, but r²SCAN+rVV10 would make the whole slab a magnet. So that method ran without spin, and its energy includes rev-vdW-DF2's change with spin, of -0.07 eV."]}, "run_times": ["a search for a fragment's layers with the learned potential PET-MAD (226 atoms): 5,466 s on 16 vCPUs (AMD EPYC).", "anneals by molecular dynamics, and relaxations with a learned potential, and not DFT (128 atoms): 128 s on one shared H100.", "relaxations with a learned potential, and not DFT (128 atoms): 2 s on one shared H100.", "rev-vdW-DF2 relaxation of a slab in our DFT code, 4 runs (128 atoms): 183 to 239 s each on 16 vCPUs (AMD EPYC).", "rev-vdW-DF2 single point on a slab in our DFT code, with a search for lower electronic states, 3 runs (128 to 171 atoms): 67 to 999 s each on 16 vCPUs (AMD EPYC, Intel Xeon).", "a search for a fragment's poses with the learned potential PET-MAD (143 atoms): 920 s on 16 vCPUs (AMD EPYC).", "a search for a step's saddles with the learned potential PET-MAD, 3 runs (143 to 171 atoms): 3,641 to 9,169 s each on 16 vCPUs (AMD EPYC).", "a search for a fragment's poses among spectators with the learned potential PET-MAD (171 atoms): 849 s on 16 vCPUs (AMD EPYC).", "rev-vdW-DF2 search for a saddle and its ends in our DFT code, with the learned potential PET-MAD choosing the steps, 2 runs (171 atoms): 7,572 to 29,016 s each on 16 vCPUs (AMD EPYC, Intel Xeon).", "r²SCAN+rVV10 single point on a slab in our DFT code, with a search for lower electronic states, 2 runs (128 to 171 atoms): 429 to 991 s each on 16 vCPUs (AMD EPYC, Intel Xeon).", "optB88-vdW single point on a slab in our DFT code, with a search for lower electronic states (128 atoms): 121 s on 16 vCPUs (AMD EPYC).", "RPBE single point on a slab in our DFT code, with a search for lower electronic states (128 atoms): 111 s on 16 vCPUs (AMD EPYC).", "rev-vdW-DF2 single point on a slab in our DFT code, with a search for lower electronic states (171 atoms): 372 s on 32 vCPUs (AMD EPYC).", "optB88-vdW single point on a slab in our DFT code, with a search for lower electronic states (171 atoms): 438 s on 32 vCPUs (AMD EPYC).", "RPBE single point on a slab in our DFT code, with a search for lower electronic states (171 atoms): 308 s on 32 vCPUs (AMD EPYC).", "rev-vdW-DF2 force constants of an adsorbate by finite differences in our DFT code, 8 runs (171 atoms): 2,219 to 9,804 s each on 16 vCPUs (AMD EPYC, Intel Xeon)."]}